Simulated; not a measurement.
{"formula": "Li3Pa3USe8", "space_group": "R-3m", "property": "electric field gradients and quadrupole couplings", "method": {"name": "r²SCAN", "program": "dft", "known_error": "In our tests on 74 crystals, none a known magnet or with a U, 83 quadrupole couplings lay typically 10% from the measured ones, but small ones can be far off, and in four salts with nearly degenerate d orbitals Fe's Mössbauer splittings were mostly 1.6 to 3 times too large."}, "notes": ["The gradients are for atoms at rest. Vzz is the tensor's principal value of largest size. A coupling is the size of eQVzz/h, for the isotope's tabulated quadrupole moment Q (Stone, IAEA, INDC(NDS)-0833, 2021). A site's number counts its element's sites in the structure's order.", "Spin–orbit coupling is left out, which can move the gradients at and beside Pa and U. In our tests it moved some heavy elements' by next to nothing, and Bi's in Bi₂Se₃ by over half.", "The gradients are those of the magnetic state, whose order, uneven filling of the orbitals or slight distortion can give a site a gradient or an asymmetry that the structure's symmetry forbids. Where it makes a site's atoms differ, the largest is given. An NQR line leaves out the hyperfine field of that order, which would split it.", "The remaining notes are on the crystal's structure and ground state.", "Few compounds of Pa have been made, so a missing competing phase is likelier than usual.", "A partly filled 5f shell has several states in r²SCAN, and a calculation can end in one that is up to 0.1 eV per atom above the lowest, with another gap and another ranking of the magnetic orders.", "The ground state's moments on protactinium and uranium are the spins alone, without the orbital moments that spin–orbit coupling brings. The real moments on protactinium and uranium, and their order, may be quite different, or they may vanish.", "r²SCAN puts the filled 5f levels of protactinium and uranium too high and the empty ones too low, which can close a gap, and then makes its magnetic order unreliable.", "r²SCAN can give a metal moments that are too large, or that the real one lacks, and can choose the wrong order."], "caution": "Some of these results are doubtful; see the notes after them.", "values": {"sites": {"Li": {"Vzz_1e21_V_per_m2": 0.01}, "Pa": {"Vzz_1e21_V_per_m2": null}, "U": {"Vzz_1e21_V_per_m2": null}, "Se1": {"Vzz_1e21_V_per_m2": -0.39, "asymmetry": 0.0}, "Se2": {"Vzz_1e21_V_per_m2": -2.34, "asymmetry": 0.6}}}, "structure": {"cell": {"a": 8.193, "c": 19.789}, "sites": [["Li", "9d", 0.5, 0, 0.5], ["Pa", "9e", 0.5, 0, 0], ["U", "3a", 0, 0, 0], ["Se", "6c", 0, 0, 0.2466], ["Se", "18h", 0.1662, 0.8338, 0.5815]], "relaxed_in": "r²SCAN", "starting_structure": "a calculated one from the Alexandria database"}, "ground_state": {"method": "r²SCAN", "program": "dft", "energy_above_hull_meV_per_atom": 50, "magnetic_order": "ferromagnetic"}, "notes_on_the_results": {"notes": ["In 10²¹ V/m², Vzz comes out as +7.15 (asymmetry 0.92) at Pa and +7.59 (asymmetry 0.00) at U. That isn't given as a value, since the f shell may be partly filled, and this calculation can't be relied on for which of its orbitals are filled.", "At Se1 and Se2, a coarser mesh of k-points may change the gradient by up to a quarter, or by 0.04 × 10²¹ V/m² where it is small.", "At Li the asymmetry comes out as 0.82, with Vzz at 49° to its shortest bond (to Se), and 7Li's coupling and highest NQR line as 0.012 and 0.007 MHz. Only Vzz is given as a value, and it shows only that the gradient is near zero, since in a metal so small a one may be mostly the k-mesh's noise.", "Where the asymmetry is near 1, Vzz's sign and axis say little.", "The remaining notes are on the crystal's structure and ground state.", "Spin–orbit coupling takes the ground state's density of states at the Fermi level from 0.37 to 0.46 per eV per atom."]}, "run_times": {"this_property": ["r²SCAN single point with electric field gradients, 2 runs (15 atoms, spin-polarised): 2.2 min (6×6×6 k-mesh) and 2.9 min (8×8×8 k-mesh) on 16 vCPUs (Intel Xeon)."]}}